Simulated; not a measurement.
{"formula": "MgPd2F8", "space_group": "C2/m", "property": "altermagnetism and spin splitting", "method": {"name": "r²SCAN", "program": "dft", "known_error": "Its classing of a given order agreed with a second analysis for all 137 antiferromagnets in our tests, so it is as sure as the calculated order and structure."}, "notes": ["These values belong to the calculated collinear order, which may well not be the real one, and another order would have others.", "In the calculated order, spins are opposed in all of the Pd–Pd pairs at 3.08 Å and in none at 3.31 Å. The real crystal's pattern can be another.", "The remaining notes are on the crystal's structure and ground state.", "r²SCAN can choose the wrong magnetic order, or give one to a crystal that really has none."], "caution": "The crystal's structure or ground state is in some doubt; see the notes after the results.", "values": {"is_altermagnet": false, "largest_spin_moment_within_a_sphere_μB": 0.54}, "structure": {"cell": {"a": 9.028, "b": 6.631, "c": 4.541, "beta": 94.04}, "sites": [["Mg", "2a", 0, 0, 0], ["Pd", "4i", 0.3753, 0, 0.7499], ["F", "4i", 0.1622, 0, 0.7381], ["F", "4i", 0.404, 0, 0.2487], ["F", "8j", 0.1187, 0.2086, 0.2379]], "relaxed_in": "r²SCAN", "starting_structure": "a calculated one from the Alexandria database"}, "ground_state": {"method": "r²SCAN", "program": "dft", "energy_above_hull_meV_per_atom": 79, "magnetic_order": "antiferromagnetic", "kind_of_order_is_decided_in_this_method": false}, "notes_on_the_results": {"notes": ["It isn't an altermagnet, since a translation takes one spin's atoms to the other's, which makes the two spins' bands the same at every k-point. None of the orders that were searched is one.", "The remaining notes are on the crystal's structure and ground state.", "The magnetic order is undecided, since a start with parallel spins from this structure ends lower.", "Relaxed from the crystal's structure, a start with parallel spins ends as low or lower, so the magnetic order is in doubt.", "Without a U, the gap in r²SCAN of a compound with moments on an open d shell can be several times too narrow."]}}